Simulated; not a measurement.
{"formula": "CuO", "space_group": "P4_2/mmc", "property": "relaxed structure and ground state", "method": {"name": "PBEsol", "program": "dft", "in_general": "The crystal is relaxed with density functional theory in a plane-wave PAW code, using PBEsol, a GGA functional, with spin. DFT starts from a learned potential's guess (PET-MAD or PET-OMat) where that lies near the starting structure, and from the starting structure too where the guess goes far. A few collinear magnetic orders are tried wherever a moment survives, and the relaxation keeps the starting symmetry unless such an order lowers it. All this is at 0 K, for perfectly ordered crystals, without zero-point energy, spin–orbit coupling, a Hubbard U or long-range dispersion forces."}, "structure": {"cell": {"a": 2.895, "c": 5.091}, "sites": [["Cu", "2c", 0, 0.5, 0], ["O", "2e", 0, 0, 0.25]], "relaxed_in": "PBEsol", "starting_structure": "a measured one from the Crystallography Open Database", "before_relaxation": {"space_group": "C2/c", "cell": {"a": 4.684, "b": 3.423, "c": 5.129, "beta": 99.54}, "sites": [["Cu", "4c", 0.25, 0.25, 0], ["O", "4e", 0, 0.0816, 0.25]]}}, "values": {"volume_Å3_per_atom": 10.67, "density_g_per_cm3": 6.19, "formation_energy_eV_per_atom": -0.61, "band_gap_eV": 0.0, "magnetic_order": "none"}, "measured": ["The calculation began from the structure of COD 7212242 (Volanti et al., CrystEngComm, 2010, doi:10.1039/b922978g)."], "notes_on_the_results": {"notes": ["Relaxed CuO: space group P4_2/mmc, 4 atoms in the primitive cell, 10.67 Å³ per atom, 6.19 g/cm³", "The crystal began in space group C2/c with 4 atoms in the primitive cell, and ended within 0.03 Å of this higher symmetry.", "Neighbours: Cu has 4 O at 1.93 Å and 4 Cu at 2.89 Å [CuO₄ square, angles 83 to 97°]. O has 4 Cu at 1.93 Å.", "DFT ends in this structure both from the starting structure and from a learned potential's guess.", "Formation energy: −0.610 eV per atom, from fcc Cu (space group Fm-3m) and O₂ molecules.", "Magnetism: no moments. No lower state came from starting with parallel or opposed spins.", "Band gap (PBEsol): none, so it is a metal. The density of states at the Fermi level, averaged over about 0.1 eV, is 0.55 per eV per atom."]}, "run_times": {"this_calculation": ["PBEsol single point, 18 runs: from 4 s (4 atoms, 192 k-points, spin-polarised) to 14 s (8 atoms, 216 k-points, spin-polarised, light settings) on 4 vCPUs (AMD EPYC), summing to 2.1 min.", "PBEsol relaxation, 3 runs (4 atoms): from 5 s (324 k-points, 2 steps) to 10 s (980 k-points, 8 steps) on 4 vCPUs (AMD EPYC), summing to 21 s.", "PBEsol relaxation (4 atoms, 4,608 k-points, 5 steps): 10 s on 16 vCPUs (AMD EPYC).", "PBEsol single point with band energies (4 atoms, 980 k-points, bands at 1,253 k-points): 10 s on 4 vCPUs (AMD EPYC).", "Together these used 13 vCPU-minutes."]}}